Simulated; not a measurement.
{"formula": "ScHf2Cu4Si4", "space_group": "Immm", "property": "electric field gradients and quadrupole couplings", "method": {"name": "r²SCAN", "program": "dft", "known_error": "In our tests on 74 crystals, 83 quadrupole couplings of various elements lay typically 10% from the measured ones, and within 25% four times in five, though small ones can be far off."}, "notes": ["The gradients are for atoms at rest. Vzz is the tensor's principal value of largest size. A coupling is the size of eQVzz/h, for the isotope's tabulated quadrupole moment Q (Stone, IAEA, INDC(NDS)-0833, 2021). A site's number counts its element's sites in the structure's order.", "Spin–orbit coupling is left out, which can move the gradients at and beside Hf. In our tests it moved some heavy elements' by next to nothing, and Bi's in Bi₂Se₃ by over half."], "caution": "Some of these results are doubtful; see the notes after them.", "values": {"sites": {"Sc": {"Vzz_1e21_V_per_m2": 0.35, "asymmetry": 0.43, "isotope": "45Sc", "quadrupole_coupling_size_MHz": 1.86, "highest_NQR_line_MHz": 0.392}, "Hf": {"Vzz_1e21_V_per_m2": 8.45, "asymmetry": 0.57, "isotope": "177Hf", "quadrupole_coupling_size_MHz": 689, "highest_NQR_line_MHz": 143}, "Cu": {"Vzz_1e21_V_per_m2": -1.79, "asymmetry": 0.47, "Vzz_axis": "at 59° to its shortest bond (to Si)", "isotope": "63Cu", "quadrupole_coupling_size_MHz": 9.55, "highest_NQR_line_MHz": 4.94}, "Si1": {"Vzz_1e21_V_per_m2": 1.71, "asymmetry": 0.03}, "Si2": {"Vzz_1e21_V_per_m2": 2.9, "asymmetry": 0.16}}}, "structure": {"cell": {"a": 3.907, "b": 6.377, "c": 12.954}, "sites": [["Sc", "2a", 0, 0, 0], ["Hf", "4j", 0.5, 0, 0.3762], ["Cu", "8l", 0, 0.3063, 0.3285], ["Si", "4h", 0, 0.1899, 0.5], ["Si", "4i", 0, 0, 0.2162]], "relaxed_in": "r²SCAN", "starting_structure": "a calculated one from the Open Quantum Materials Database"}, "ground_state": {"method": "r²SCAN", "program": "dft", "energy_above_hull_meV_per_atom": 13, "magnetic_order": "none"}, "notes_on_the_results": {"notes": ["By Löwdin's projections, Cu's d orbitals hold 9.67 electrons, and dxy + dx²−y² − (dxz + dyz)/2 − dz² is +0.02, with z along the axis of Vzz. These counts move charge from anions to cations, so they compare only between sites with like neighbours, and to about 0.03 electron. A positive imbalance makes Vzz more positive, but uneven p orbitals, which aren't counted, often outweigh it.", "At Sc, Hf, Si1 and Si2, a coarser mesh of k-points may change the gradient by up to a quarter, or by 0.04 × 10²¹ V/m² where it is small."]}, "run_times": {"this_property": ["r²SCAN single point with electric field gradients, 2 runs (11 atoms): 12 s (648 k-points) and 19 s (1,280 k-points) on 16 vCPUs (AMD EPYC).", "r²SCAN single point (11 atoms, 648 k-points): 16 s on 16 vCPUs (AMD EPYC).", "Together these used 13 vCPU-minutes."]}}